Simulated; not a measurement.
{"formula": "C7H15N3O5", "space_group": "P2_1", "property": "electric field gradients and quadrupole couplings", "method": {"name": "r²SCAN+rVV10", "program": "dft", "known_error": "In our tests on 74 crystals, 83 quadrupole couplings of various elements lay typically 10% from the measured ones, and within 25% four times in five, though small ones can be far off."}, "notes": ["The gradients are for atoms at rest. Vzz is the tensor's principal value of largest size. A coupling is the size of eQVzz/h, for the isotope's tabulated quadrupole moment Q (Stone, IAEA, INDC(NDS)-0833, 2021). A site's number counts its element's sites in the structure's order.", "Our tests had no ²H, and no ¹⁴N in a molecule. Where water or a CH₃, NH₃ or NH₄ group turns, a measured coupling is an average, and can be far smaller.", "The remaining notes are on the crystal's structure and ground state.", "In a crystal of molecules, the gap in r²SCAN+rVV10 was typically 35 to 45% narrower than by G₀W₀ in our tests."], "caution": "Some of these results are doubtful; see the notes after them.", "structure": {"cell": {"a": 7.623, "b": 5.313, "c": 12.057, "beta": 103.03}, "sites": [["C", "2a", 0.0959, 0.005, 0.2519], ["C", "2a", 0.2148, 0.0154, 0.7307], ["C", "2a", 0.2273, 0.1981, 0.9155], ["C", "2a", 0.2523, 0.1873, 0.2853], ["C", "2a", 0.3025, 0.4107, 0.9982], ["C", "2a", 0.3258, 0, 0.642], ["C", "2a", 0.3394, 0.2308, 0.1852], ["H", "2a", -0.011, 0.3934, 0.4856], ["H", "2a", -0.0007, 0.0797, 0.1788], ["H", "2a", 0.0291, 0.9791, 0.3222], ["H", "2a", 0.0757, 0.0587, 0.6877], ["H", "2a", 0.1226, 0.4429, 0.1065], ["H", "2a", 0.1433, 0.8233, 0.2277], ["H", "2a", 0.1653, 0.5432, 0.5291], ["H", "2a", 0.2078, 0.3646, 0.3151], ["H", "2a", 0.2152, 0.8277, 0.7678], ["H", "2a", 0.2535, 0.5914, 0.96], ["H", "2a", 0.3301, 0.0182, 0.4461], ["H", "2a", 0.3776, 0.3235, 0.8055], ["H", "2a", 0.4491, 0.4131, 0.0129], ["H", "2a", 0.4493, 0.9226, 0.3537], ["H", "2a", 0.4892, 0.2052, 0.4134], ["O", "2a", 0.1186, 0.0429, 0.9371], ["O", "2a", 0.1196, 0.3763, 0.5048], ["O", "2a", 0.2652, 0.8531, 0.5583], ["O", "2a", 0.471, 0.1157, 0.6543], ["O", "2a", 0.4813, 0.1247, 0.1796], ["N", "2a", 0.2494, 0.3849, 0.1046], ["N", "2a", 0.2847, 0.1958, 0.8188], ["N", "2a", 0.3885, 0.0792, 0.3806]], "relaxed_in": "r²SCAN+rVV10", "starting_structure": "a measured one from the Crystallography Open Database"}, "values": {"sites": {"C1": {"Vzz_1e21_V_per_m2": 1.15, "asymmetry": 0.15}, "C2": {"Vzz_1e21_V_per_m2": 2.78, "asymmetry": 0.19}, "C3": {"Vzz_1e21_V_per_m2": 3.58, "asymmetry": 0.38}, "C4": {"Vzz_1e21_V_per_m2": 3.38, "asymmetry": 0.29}, "C5": {"Vzz_1e21_V_per_m2": 2.69, "asymmetry": 0.47}, "C6": {"Vzz_1e21_V_per_m2": 4.09, "asymmetry": 0.32}, "C7": {"Vzz_1e21_V_per_m2": 3.61, "asymmetry": 0.32}, "H1": {"Vzz_1e21_V_per_m2": 3.77, "asymmetry": 0.11, "isotope": "2H", "quadrupole_coupling_size_MHz": 0.26, "highest_NQR_line_MHz": 0.202}, "H2": {"Vzz_1e21_V_per_m2": 2.82, "asymmetry": 0.05, "isotope": "2H", "quadrupole_coupling_size_MHz": 0.195, "highest_NQR_line_MHz": 0.148}, "H3": {"Vzz_1e21_V_per_m2": 2.73, "asymmetry": 0.03, "isotope": "2H", "quadrupole_coupling_size_MHz": 0.188, "highest_NQR_line_MHz": 0.143}, "H4": {"Vzz_1e21_V_per_m2": 2.68, "asymmetry": 0.08, "isotope": "2H", "quadrupole_coupling_size_MHz": 0.185, "highest_NQR_line_MHz": 0.143}, "H5": {"Vzz_1e21_V_per_m2": 3.1, "asymmetry": 0.2, "isotope": "2H", "quadrupole_coupling_size_MHz": 0.214, "highest_NQR_line_MHz": 0.171}, "H6": {"Vzz_1e21_V_per_m2": 2.76, "asymmetry": 0.04, "isotope": "2H", "quadrupole_coupling_size_MHz": 0.191, "highest_NQR_line_MHz": 0.145}, "H7": {"Vzz_1e21_V_per_m2": 3.75, "asymmetry": 0.13, "isotope": "2H", "quadrupole_coupling_size_MHz": 0.259, "highest_NQR_line_MHz": 0.202}, "H8": {"Vzz_1e21_V_per_m2": 2.67, "asymmetry": 0.07, "isotope": "2H", "quadrupole_coupling_size_MHz": 0.185, "highest_NQR_line_MHz": 0.142}, "H9": {"Vzz_1e21_V_per_m2": 2.72, "asymmetry": 0.08, "isotope": "2H", "quadrupole_coupling_size_MHz": 0.188, "highest_NQR_line_MHz": 0.145}, "H10": {"Vzz_1e21_V_per_m2": 2.65, "asymmetry": 0.06, "isotope": "2H", "quadrupole_coupling_size_MHz": 0.183, "highest_NQR_line_MHz": 0.14}, "H11": {"Vzz_1e21_V_per_m2": 2.42, "asymmetry": 0.07, "isotope": "2H", "quadrupole_coupling_size_MHz": 0.167, "highest_NQR_line_MHz": 0.128}, "H12": {"Vzz_1e21_V_per_m2": 3.15, "asymmetry": 0.19, "isotope": "2H", "quadrupole_coupling_size_MHz": 0.218, "highest_NQR_line_MHz": 0.174}, "H13": {"Vzz_1e21_V_per_m2": 2.72, "asymmetry": 0.07, "isotope": "2H", "quadrupole_coupling_size_MHz": 0.188, "highest_NQR_line_MHz": 0.145}, "H14": {"Vzz_1e21_V_per_m2": 2.51, "asymmetry": 0.07, "isotope": "2H", "quadrupole_coupling_size_MHz": 0.174, "highest_NQR_line_MHz": 0.133}, "H15": {"Vzz_1e21_V_per_m2": 2.94, "asymmetry": 0.04, "isotope": "2H", "quadrupole_coupling_size_MHz": 0.203, "highest_NQR_line_MHz": 0.154}, "O1": {"Vzz_1e21_V_per_m2": -14.6, "asymmetry": 0.34, "isotope": "17O", "quadrupole_coupling_size_MHz": 9.03, "highest_NQR_line_MHz": 2.65}, "O2": {"Vzz_1e21_V_per_m2": -13.8, "asymmetry": 0.87, "isotope": "17O", "quadrupole_coupling_size_MHz": 8.52, "highest_NQR_line_MHz": 2.3}, "O3": {"Vzz_1e21_V_per_m2": -11.2, "asymmetry": 0.85, "isotope": "17O", "quadrupole_coupling_size_MHz": 6.92, "highest_NQR_line_MHz": 1.87}, "O4": {"Vzz_1e21_V_per_m2": -13.7, "asymmetry": 0.36, "isotope": "17O", "quadrupole_coupling_size_MHz": 8.48, "highest_NQR_line_MHz": 2.48}, "O5": {"Vzz_1e21_V_per_m2": -14.2, "asymmetry": 0.36, "isotope": "17O", "quadrupole_coupling_size_MHz": 8.79, "highest_NQR_line_MHz": 2.57}, "N1": {"Vzz_1e21_V_per_m2": -7.7, "asymmetry": 0.35, "Vzz_axis": "at 84° to the line to its nearest atom, an H", "isotope": "14N", "quadrupole_coupling_size_MHz": 3.8, "highest_NQR_line_MHz": 3.19}, "N2": {"Vzz_1e21_V_per_m2": -7.4, "asymmetry": 0.36, "Vzz_axis": "at 90° to the line to its nearest atom, an H", "isotope": "14N", "quadrupole_coupling_size_MHz": 3.66, "highest_NQR_line_MHz": 3.07}, "N3": {"Vzz_1e21_V_per_m2": 2.57, "asymmetry": 0.36, "Vzz_axis": "towards a neighbouring C", "isotope": "14N", "quadrupole_coupling_size_MHz": 1.27, "highest_NQR_line_MHz": 1.07}}}, "ground_state": {"method": "r²SCAN+rVV10", "program": "dft", "energy_above_hull_meV_per_atom": 109, "magnetic_order": "none"}, "notes_on_the_results": {"notes": ["By Löwdin's projections, N1's p orbital along the axis of Vzz holds 1.60 electrons, and the two across it 1.23 each on average; N2's p orbital along the axis of Vzz holds 1.60 electrons, and the two across it 1.24 each on average; N3's p orbital along the axis of Vzz holds 1.26 electrons, and the two across it 1.42 each on average. These counts move charge from anions to cations, so they compare only between sites with like neighbours, and to about 0.03 electron. In our tests such counts followed large changes of a gradient, but not always those of about 10%.", "Where the asymmetry is near 1, Vzz's sign and axis say little."]}, "run_times": {"this_property": ["r²SCAN+rVV10 single point with electric field gradients (60 atoms, 80 k-points): 26 s on 16 vCPUs (AMD EPYC).", "r²SCAN+rVV10 single point (60 atoms, 80 k-points): 35 s on 16 vCPUs (AMD EPYC).", "Together these used 16 vCPU-minutes."]}}